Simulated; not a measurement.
{"formula": "Al7BN8", "space_group": "Cm", "property": "a dopant's or impurity's charge states, levels and formation energy", "of": {"defect": "Pb on Al's site", "site": ["Al", "4b", 0.3422, 0.2447, 0.1726]}, "series": ["Guests on Al's site in Al7BN8 (Cm)", "Pb on Al's site in different crystals"], "results": {"r²SCAN": {"method": {"name": "r²SCAN supercell at one k-point, searched from several starting structures in PBEsol, corrected for its size, and set against HSE06's band edges, with the energies of the states that are stable or nearly so from a larger supercell of 240 atoms", "program": "VASP 6.6.1 for the supercells and the alignment of the band edges, and our DFT code for the host's permittivities, gap in HSE06 and competing phases, with our own scripts for the search, the relaxations and the size correction", "known_error": "As it's run here, 16 levels of single donors were 0.12 eV from measured ones on average, or 39% of their mean depth. It gave no value for 4 more, which may be the harder ones. The tests of the method as it's run here weren't blind: the calculation, and our rules for which values count, were refined after results on those cases had been seen, though nothing was fitted to them. With earlier builds and no larger supercell, a blind test missed our pass mark on 20 donors, whose depths were 0.15 eV from measured ones on average (75% of the mean depth). Formation energies were checked only for 8 interstitial 3d metals in Si, and were 0.43 eV (16%) from measured ones on average, and mostly too low.", "formation_energies": "They are VASP's, all lowered by 0.06 eV, which is our DFT code's difference from it on single points at a charge of +1, each with its own elements. That is because VASP's PAW files here are lighter."}, "values": {"host_band_gap_in_HSE06_eV": 5.08, "stable_charges": [1, 0, -1], "transition_levels": [{"charges": "+1/0", "above_valence_band_eV": 3.19, "below_conduction_band_eV": 1.9}, {"charges": "0/-1", "above_valence_band_eV": 3.5, "below_conduction_band_eV": 1.59}], "formation_energy_with_fermi_level_at_valence_band_top_eV": {"+1": 1.55, "0": 4.74, "-1": 8.23, "-2": 13.37, "-3": 18.5, "-4": 24.25}, "formation_energy_with_fermi_level_in_mid_gap_eV": 4.09, "growth_for_these_energies": {"favours_the_defect": "most", "chemical_potentials_from_elements_at_0_K_eV": {"Pb": 0.0, "Al": -2.23}, "in_equilibrium_with": ["the phases into which the crystal would decompose, in its place", "N₂ gas at 1000 K and 1 bar", "elemental Pb", "solid AlN from the Materials Project"]}, "unpaired_electrons": {"+1": 0, "0": 1, "-1": 0}, "capture_of_a_carrier": {"charge_before": 0, "captures": "hole", "zero_phonon_line_eV": 3.19, "relaxation_energy_eV": 0.83, "mean_phonon_energy_meV": 73, "huang_rhys_factor": 11.4, "classical_barrier_to_nonradiative_capture_eV": 1.68, "emission_peak_if_radiative_eV": 2.36, "emission_width_at_300_K_eV": 0.61}}, "bader_charges": {"method": "Bader's partition of r²SCAN's density in our DFT code, on VASP's structures and spins, in units of e. They are usually much smaller than formal charges.", "by_the_cell's_charge": {"+1": {"guest": 1.6, "atom_that_it_replaces": 2.5, "nearest_neighbours": [{"element": "N", "count": 4, "mean_charge": -2.07, "in_the_perfect_crystal": -2.45}]}, "0": {"guest": 1.2, "atom_that_it_replaces": 2.5, "nearest_neighbours": [{"element": "N", "count": 4, "mean_charge": -2.16, "in_the_perfect_crystal": -2.45}]}, "−1": {"guest": 0.94, "atom_that_it_replaces": 2.5, "nearest_neighbours": [{"element": "N", "count": 4, "mean_charge": -2.29, "in_the_perfect_crystal": -2.45}]}}}, "second_code": {"method": "Our DFT code repeated the stable states in r²SCAN as single points on VASP's structures and spins, with its own PAW files and its own energies of the elements. It then searched each for a lower electronic state, with the spin free and the atoms held. The structures, the band edges, any change in a larger supercell and any hydrogen-like estimate are taken from the first calculation, so those aren't checked.", "levels_above_valence_band": {"(+1/0)": {"VASP_eV": 3.19, "dft_eV": 3.19, "difference_as_percent_of_the_gap": 0.1}, "(0/−1)": {"VASP_eV": 3.5, "dft_eV": 3.5, "difference_as_percent_of_the_gap": 0.0}}, "formation_energy_from_the_elements_in_mid_gap": {"VASP_eV": 6.38, "dft_eV": 6.32, "difference_as_percent": -1.0}, "search_by_charge": {"+1": "It found no state more than 0.05 eV lower.", "0": "It found no state more than 0.05 eV lower.", "−1": "It found no state more than 0.05 eV lower."}}, "g0w0": {"method": "Our DFT code ran G₀W₀ from r²SCAN, without spin–orbit coupling, on the host's own cell, with a k-mesh of 3×3×3, and on the defect's closed shells, with the supercell's 96 sites and one k-point. A closed shell's quasiparticle gives the level with the atoms held, and our own code corrects that for the cell's size, taking its charge as a point. VASP's energy of the relaxation that follows is added where an electron leaves, and subtracted where one arrives. A level that takes several electrons at once is the mean of its steps. These levels weren't converged in the cell's size or checked against measurements, and a d or f level can depend strongly on the functional from which G₀W₀ starts.", "host's_gap_eV": 5.84, "levels": {"(+1/0)": {"r²SCAN's_level_as_percent_of_HSE06's_gap": 63, "G₀W₀'s_level_above_its_valence_band_eV": 3.48, "as_percent_of_its_gap": 60, "steps": [{"from_charge": 1, "to_charge": 0, "G₀W₀'s_level_with_the_atoms_held_eV": 4.51, "r²SCAN's_relaxation_energy_eV": 1.01, "change_in_a_larger_supercell_eV": -0.02}]}, "(0/−1)": {"r²SCAN's_level_as_percent_of_HSE06's_gap": 69, "G₀W₀'s_level_above_its_valence_band_eV": 3.71, "as_percent_of_its_gap": 63, "steps": [{"from_charge": -1, "to_charge": 0, "G₀W₀'s_level_with_the_atoms_held_eV": 2.89, "r²SCAN's_relaxation_energy_eV": 0.87, "change_in_a_larger_supercell_eV": -0.06}]}}}}, "HSE06": {"method": {"name": "HSE06 supercell at one k-point, with the atoms relaxed from where r²SCAN left them after a search in PBEsol, and corrected for its size, with r²SCAN's changes of energy in a larger supercell of 240 atoms", "program": "Our DFT code, after the semilocal runs in VASP 6.6.1, with our own scripts for the search, the relaxations and the size correction", "known_error": "As it's run here, 19 levels of single donors were 0.10 eV from measured ones on average, or 32% of their mean depth. It gave no value for 1 more, which may be the harder ones. The tests of the method as it's run here weren't blind: the calculation, and our rules for which values count, were refined after results on those cases had been seen, though nothing was fitted to them. With an earlier build of VASP, no larger supercell and the atoms held, a blind test missed our pass mark on 20 donors, whose depths were 0.13 eV from measured ones on average (59% of the mean depth)."}, "values": {"host_band_gap_eV": 5.04, "stable_charges": [1, 0, -1, -3], "further_charges_may_be_stable": true, "transition_levels": [{"charges": "+1/0", "above_valence_band_eV": 3.19, "below_conduction_band_eV": 1.86}, {"charges": "0/-1", "above_valence_band_eV": 3.43, "below_conduction_band_eV": 1.61}, {"charges": "-1/-3", "above_valence_band_eV": 4.96, "below_conduction_band_eV": 0.09}], "capture_of_a_carrier": {"charge_before": 0, "captures": "hole", "zero_phonon_line_eV": 3.19, "relaxation_energy_eV": 0.91, "mean_phonon_energy_meV": 73, "huang_rhys_factor": 12.5, "classical_barrier_to_nonradiative_capture_eV": 1.43, "emission_peak_if_radiative_eV": 2.28, "emission_width_at_300_K_eV": 0.64}}}, "DD-RSH-CAM": {"method": {"name": "DD-RSH-CAM supercell at one k-point, with the atoms relaxed from where r²SCAN left them after a search in PBEsol, and corrected for its size, with r²SCAN's changes of energy in a larger supercell of 240 atoms", "program": "Our DFT code, after the semilocal runs in VASP 6.6.1, with our own scripts for the search, the relaxations and the size correction", "known_error": "As it's run here, 20 levels of single donors were 0.15 eV from measured ones on average, or 50% of their mean depth, and mostly too deep. The tests of the method as it's run here weren't blind: the calculation, and our rules for which values count, were refined after results on those cases had been seen, though nothing was fitted to them. With an earlier build of VASP, no larger supercell and the atoms held, a blind test missed our pass mark on 17 donors, whose depths were 0.19 eV from measured ones on average (79% of the mean depth)."}, "values": {"host_band_gap_eV": 5.89, "stable_charges": [1, 0, -1, -3], "transition_levels": [{"charges": "+1/0", "above_valence_band_eV": 3.79, "below_conduction_band_eV": 2.11}, {"charges": "0/-1", "above_valence_band_eV": 4.1, "below_conduction_band_eV": 1.79}, {"charges": "-1/-3", "above_valence_band_eV": 5.47, "below_conduction_band_eV": 0.43}], "capture_of_a_carrier": {"charge_before": 0, "captures": "hole", "zero_phonon_line_eV": 3.79, "relaxation_energy_eV": 0.96, "mean_phonon_energy_meV": 74, "huang_rhys_factor": 13.0, "classical_barrier_to_nonradiative_capture_eV": 2.09, "emission_peak_if_radiative_eV": 2.83, "emission_width_at_300_K_eV": 0.66}}}}, "agreement": "The functionals r²SCAN, HSE06 and DD-RSH-CAM agree that this defect can turn positive (a donor level) or negative (an acceptor level), but not on its charges: in r²SCAN it is stable at a charge of +1, 0 and −1; in HSE06 and DD-RSH-CAM at +1, 0, −1 and −3. A level counts here however deep it is, and needn't dope the crystal. Further charges may be stable in HSE06. Of the levels that can be compared, (−1/−3) differs most: HSE06 and DD-RSH-CAM put it 98% and 93% of the way up their gaps, and differ by 5% of the gap. These results aren't independent: the hybrids start from r²SCAN's structures and spins, or from each other's, and try no other charge, and r²SCAN takes HSE06's band edges.", "formation_energy_from_the_elements_in_mid_gap": {"about": "The guest comes from its element at 0 K, and any atom that it replaces returns to its own, so no compound limits their chemical potentials. The Fermi level is in the middle of HSE06's gap, and each method has its own lowest charge there. The elements have r²SCAN's structures and magnetic orders in each method, but for weak moments and moves worth under 0.05 eV, and any change that r²SCAN found in a larger supercell is added in each. Unless it's noted otherwise, the r²SCAN and rev-vdW-DF2 values are VASP's, shifted by our DFT code's difference from it on single points in r²SCAN. The HSE06 value comes from the same code and supercells as its levels, with no dispersion forces. The rev-vdW-DF2 value comes from single points in VASP on r²SCAN's structures and spins, at each charge within 0.5 eV of the lowest in r²SCAN. HSE06's and rev-vdW-DF2's formation energies haven't been checked against measurements.", "r²SCAN": {"program": "VASP, shifted towards our DFT code", "charge": 1, "energy_eV": 6.32}, "HSE06": {"program": "our DFT code", "charge": 1, "energy_eV": 6.37, "by_charge_with_fermi_level_at_valence_band_top_eV": {"+1": 3.85, "0": 7.04, "−1": 10.47, "−3": 20.39}}, "rev-vdW-DF2": {"program": "VASP, shifted towards our DFT code", "charge": 1, "energy_eV": 6.31}, "agreement": {"on_the_sign": "they agree", "spread_eV": 0.06, "spread_as_percent_of_the_mean_size": 1}}, "explaining_quantities": {"about": "These are for the first supercell, and the charges that came out stable, except those whose energy is only an estimate. Each functional relaxes from the last one's structure, and stops once it's predicted to gain under 8 meV more (16 in r²SCAN, after its first step), so distances may be a few hundredths of an Å off its own minimum, or still the last one's. One k-point can split bonds that should be equal, by as much as 6% for a soft centre in a narrow gap, and so a splitting of that size doesn't show a real distortion. A guest's move off its site may be false too. Orbitals are Kohn–Sham ones at the supercell's one k-point, which misses the band edges, and count from that functional's own valence-band top with no correction for the cell's charge, so they aren't transition levels. The nearest atoms needn't all be bonded.", "host_band_edges_on_r²SCAN's_structure_with_the_mean_potentials_aligned": {"r²SCAN": {"valence_band_top_eV": 0.0, "conduction_band_bottom_eV": 4.35}, "HSE06": {"valence_band_top_eV": -0.65, "conduction_band_bottom_eV": 4.43}}, "host_static_permittivity_in_r²SCAN_principal_values": [8.9, 9.5, 9.6], "r²SCAN": {"moments_and_shares": "within VASP's atomic spheres", "nearest_atoms_of_the_replaced_atom_Å": {"N": [1.85, 1.88, 1.93, 1.93]}, "by_charge": {"+1": {"nearest_atoms_Å": {"N": [2.07, 2.12, 2.12, 2.13]}, "guest_off_its_site_Å": 0.04, "largest_move_of_a_host_atom_Å": 0.23, "the_cell's_moment_μB": 0, "highest_filled_orbital": {"eV": -0.21, "percent_on_the_guest": 0}, "lowest_empty_orbital": {"eV": 3.26, "percent_on_the_guest": 29}}, "0": {"nearest_atoms_Å": {"N": [2.15, 2.24, 2.25, 2.26]}, "guest_off_its_site_Å": 0.13, "largest_move_of_a_host_atom_Å": 0.39, "the_cell's_moment_μB": 1, "moment_on_the_guest_μB": 0.14, "highest_filled_orbital": {"eV": 2.35, "percent_on_the_guest": 26}, "lowest_empty_orbital": {"eV": 3.26, "percent_on_the_guest": 26}}, "-1": {"nearest_atoms_Å": {"N": [2.19, 2.31, 2.32, 2.54]}, "guest_off_its_site_Å": 0.13, "largest_move_of_a_host_atom_Å": 0.76, "the_cell's_moment_μB": 0, "highest_filled_orbital": {"eV": 2.29, "percent_on_the_guest": 25}, "lowest_empty_orbital": {"eV": 4.62, "percent_on_the_guest": 25}}}}, "HSE06": {"moments_and_shares": "Hirshfeld's and Voronoi's, in our DFT code", "nearest_atoms_of_the_replaced_atom_Å": {"N": [1.85, 1.88, 1.93, 1.93]}, "by_charge": {"+1": {"nearest_atoms_Å": {"N": [2.08, 2.12, 2.12, 2.13]}, "guest_off_its_site_Å": 0.04, "largest_move_of_a_host_atom_Å": 0.23, "the_cell's_moment_μB": 0, "highest_filled_orbital": {"eV": -0.22, "percent_on_the_guest": 0}, "lowest_empty_orbital": {"eV": 4.19, "percent_on_the_guest": 25}}, "0": {"nearest_atoms_Å": {"N": [2.15, 2.22, 2.24, 2.25]}, "guest_off_its_site_Å": 0.15, "largest_move_of_a_host_atom_Å": 0.39, "the_cell's_moment_μB": 1, "moment_on_the_guest_μB": 0.19, "highest_filled_orbital": {"eV": 2.62, "percent_on_the_guest": 24}, "lowest_empty_orbital": {"eV": 4.16, "percent_on_the_guest": 22}}, "-1": {"nearest_atoms_Å": {"N": [2.19, 2.31, 2.32, 2.55]}, "guest_off_its_site_Å": 0.15, "largest_move_of_a_host_atom_Å": 0.77, "the_cell's_moment_μB": 0, "highest_filled_orbital": {"eV": 2.46, "percent_on_the_guest": 21}, "lowest_empty_orbital": {"eV": 5.29, "percent_on_the_guest": 17}}, "-3": {"nearest_atoms_Å": {"N": [2.2, 2.36, 2.36, 2.53]}, "guest_off_its_site_Å": 0.2, "largest_move_of_a_host_atom_Å": 0.73, "the_cell's_moment_μB": 0, "highest_filled_orbital": {"eV": 3.01, "percent_on_the_guest": 1}, "lowest_empty_orbital": {"eV": 5.37, "percent_on_the_guest": 18}}}}, "DD-RSH-CAM": {"moments_and_shares": "Hirshfeld's and Voronoi's, in our DFT code", "nearest_atoms_of_the_replaced_atom_Å": {"N": [1.85, 1.88, 1.93, 1.93]}, "by_charge": {"+1": {"nearest_atoms_Å": {"N": [2.07, 2.12, 2.12, 2.13]}, "guest_off_its_site_Å": 0.04, "largest_move_of_a_host_atom_Å": 0.23, "the_cell's_moment_μB": 0, "highest_filled_orbital": {"eV": -0.23, "percent_on_the_guest": 0}, "lowest_empty_orbital": {"eV": 5.24, "percent_on_the_guest": 24}}, "0": {"nearest_atoms_Å": {"N": [2.13, 2.21, 2.24, 2.24]}, "guest_off_its_site_Å": 0.16, "largest_move_of_a_host_atom_Å": 0.39, "the_cell's_moment_μB": 1, "moment_on_the_guest_μB": 0.18, "highest_filled_orbital": {"eV": 2.73, "percent_on_the_guest": 25}, "lowest_empty_orbital": {"eV": 5.25, "percent_on_the_guest": 21}}, "-1": {"nearest_atoms_Å": {"N": [2.18, 2.31, 2.31, 2.56]}, "guest_off_its_site_Å": 0.15, "largest_move_of_a_host_atom_Å": 0.78, "the_cell's_moment_μB": 0, "highest_filled_orbital": {"eV": 2.65, "percent_on_the_guest": 22}, "lowest_empty_orbital": {"eV": 6.19, "percent_on_the_guest": 17}}, "-3": {"nearest_atoms_Å": {"N": [2.19, 2.36, 2.37, 2.54]}, "guest_off_its_site_Å": 0.2, "largest_move_of_a_host_atom_Å": 0.74, "the_cell's_moment_μB": 0, "highest_filled_orbital": {"eV": 3.16, "percent_on_the_guest": 0}, "lowest_empty_orbital": {"eV": 6.25, "percent_on_the_guest": 19}}}}}, "structure": {"host": {"relaxed_in": "r²SCAN", "relaxed_by": "our DFT code", "cell": {"a": 9.766, "b": 6.092, "c": 7.183, "beta": 132.7}, "sites": [["Al", "2a", 0, 0, 0], ["Al", "2a", 0.0951, 0, 0.6771], ["Al", "2a", 0.5158, 0, 0.004], ["Al", "4b", 0.2637, 0.2519, 0.5113], ["Al", "4b", 0.3422, 0.2447, 0.1726], ["B", "2a", 0.5887, 0, 0.6741], ["N", "2a", 0.3234, 0, 0.0039], ["N", "2a", 0.4203, 0, 0.671], ["N", "2a", 0.7938, 0, 0.9766], ["N", "2a", 0.9055, 0, 0.6749], ["N", "4b", 0.0727, 0.2707, 0.5221], ["N", "4b", 0.1504, 0.2458, 0.1743]], "starting_structure": "an ordered model of a disordered alloy, made by putting other elements into a structure from the Materials Project or the Crystallography Open Database and relaxing it with the learned potential PET-OMat"}, "defect_in_r²SCAN": {"supercell_vectors_Å": [[9.766, 0.0, 0.005], [4.883, -9.137, 0.003], [-0.018, 0.0, -10.558]], "the_16_nearest_atoms_from_the_guest_by_charge_Å": {"+1": [["N", 0.7, -1.67, -1.01], ["N", 0.6, -0.14, 2.03], ["N", -2.12, -0.01, -0.02], ["N", 0.53, 1.7, -1.18], ["N", 2.95, 0.04, -0.02], ["Al", 2.43, 1.57, -0.97], ["Al", -0.02, -3.07, -0.03], ["Al", -2.47, 1.57, -0.95], ["B", -0.05, -1.54, 2.69], ["Al", -2.52, 0.02, 1.81], ["Al", 2.53, 0.0, 1.81], ["Al", -0.02, -1.55, -2.7], ["Al", -0.01, 1.57, 2.69], ["B", -0.06, 1.58, -2.71], ["Al", -0.02, 3.15, -0.03], ["Al", 2.58, -1.55, -0.94]], "0": [["N", 0.72, -1.73, -1.05], ["N", -2.24, -0.11, -0.07], ["N", 0.6, 1.71, -1.33], ["N", 0.68, -0.27, 2.13], ["N", 2.99, -0.04, -0.05], ["Al", 0.02, 1.45, 2.64], ["Al", -2.46, 1.48, -0.99], ["Al", 2.45, 1.49, -1.02], ["Al", 0.01, 3.05, -0.1], ["Al", -2.5, -0.07, 1.76], ["Al", 2.55, -0.1, 1.77], ["Al", 0.01, -3.12, -0.07], ["B", 0.0, -1.6, 2.68], ["B", -0.02, 1.54, -2.76], ["Al", 0.0, -1.61, -2.72], ["Al", 2.58, -1.61, -0.98]], "-1": [["N", 0.87, -1.72, -1.05], ["N", 0.75, 1.75, -1.32], ["N", 0.83, -0.22, 2.16], ["N", -2.54, -0.1, -0.04], ["Al", -2.41, 1.5, -0.96], ["Al", -2.45, -0.02, 1.78], ["Al", 0.13, 1.46, 2.65], ["Al", 0.12, 3.06, -0.11], ["Al", 0.12, -3.07, -0.07], ["B", 0.12, -1.52, 2.69], ["Al", 0.11, -1.58, -2.7], ["B", 0.1, 1.58, -2.71], ["Al", 2.58, 1.51, -1.0], ["N", 3.15, 0.0, -0.04], ["Al", -2.54, -1.62, -1.01], ["Al", 2.66, -0.06, 1.78]]}}}, "notes": {"on all the methods": ["Charges from +1 to −5 were calculated, in a supercell of 96 atoms whose images lie 9.8 Å apart. There, at one mean-value k-point, away from Γ, VASP relaxed 110 defect structures with PBEsol, and then, with r²SCAN, the best at each charge that the defect held. A relaxation stops, often at its first step in the second functional, once it is predicted to gain under 4 meV more in the first or 8 meV in the second (16 after its first step), and that gain is counted. One that runs out of steps may have up to 50 meV left. The size correction (after Kumagai and Oba) uses a static permittivity of 8.9 to 9.6 by axis. Of the structures in PBEsol, 36 began from random distortions on the reported site, at charges of +1, 0, −1, −2 and −3. Where PBEsol left other forms near the best there, the lowest few were relaxed in r²SCAN too. Last, two in PBEsol began from the best structure of a nearby charge. That stage, with its finds carried to nearby charges, lowered the first supercell's own state by 0.11 eV at −3. Each of three sites of Al had its own search through the charges. The numbers here are for the site Al5, on which the defect costs least in r²SCAN, to within 0.05 eV, at a charge of 0. Of the five sites that Al has, only three were calculated.", "The levels on the other sites are only for information, and are from r²SCAN's energies in the first supercell, counted from HSE06's valence-band top. On Al4 it costs 0.35 eV more in mid-gap, and has (+1/0) at 2.97 eV; (0/−1) at 3.34 eV. On Al3 it costs 0.64 eV more in mid-gap, and has (+1/0) at 3.27 eV; (0/−1) at 3.48 eV.", "Only the nearest neighbours are listed, so longer bonds may be left out.", "An element's sites are numbered in the order in which the structure lists them.", "Every value leaves out spin–orbit coupling, which in r²SCAN hardly changes the host's gap.", "The host was relaxed with its symmetry kept. On a coarser k-mesh that both codes took, VASP's gap with the supercell's PAW files differs from our DFT code's in HSE06 by −0.005 eV (−0.1%), and in DD-RSH-CAM by −0.019 eV (−0.3%).", "DD-RSH-CAM's share of exact exchange comes from the electronic permittivity in r²SCAN, and wasn't made self-consistent. Fitted to the screening in the random-phase approximation on r²SCAN's bands, its inverse range is 1.45 Å⁻¹.", "The search can still miss a lower structure. In 91 settled defects of a random sample, twelve further random starting structures at each charge that they held lowered the least energy at some Fermi level by over 0.1 eV in 11, in r²SCAN's first supercell. The median of those falls was 0.4 eV (17% of the gap), and the largest 1.9 eV. Counting unstable charges too, 27 of 424 states fell by over 0.1 eV. This record's values include no such further random structures.", "At a charge of −3, the stage with random starts replaced the search's earlier state, for a gain of under 0.5 eV. That earlier state didn't go on to any larger supercell or hybrid, where it could be the lower. ", "To scale any error here, 0.1 eV is 2% of this crystal's gap in HSE06. The tests and other runs of ours that the methods' notes cite mostly used earlier builds of the programs."], "on r²SCAN": ["Aligned by the mean electrostatic potential, HSE06's valence-band top lies 0.65 eV below r²SCAN's, and its conduction-band bottom 0.08 eV above r²SCAN's, whose gap is 4.35 eV with the supercell's settings. Unless it is said below, a deep level stays put while those edges move, so its depth changes by that edge's shift.", "With r²SCAN, VASP also relaxed the states that are stable or nearly so in a larger supercell, of 240 atoms whose images lie 14.4 Å apart, and corrected them likewise. That changed their energies by −0.04 eV at +1, −0.05 eV at 0, −0.11 eV at −1, −0.11 eV at −2 and −0.07 eV at −3. The results include those changes, while the structures and the relaxation that follows a capture are the first cell's. Any other charge takes the change of the nearest one that was repeated. Counting from the valence-band top, the first cell alone gave (+1/0) at 3.21 eV; (0/−1) at 3.55 eV.", "At a charge of +1, it has 4 N at 2.07 to 2.13 Å, where Al had 4 N at 1.85 to 1.93 Å. At a charge of 0, with one unpaired electron and 82% of the atoms' spin on three N and one Pb, it has 4 N at 2.15 to 2.26 Å, where Al had 4 N at 1.85 to 1.93 Å. At a charge of −1, it has 4 N at 2.19 to 2.54 Å, where Al had 4 N at 1.85 to 1.93 Å, and one N atom has moved 0.8 Å away from the defect's site.", "At a charge of −3 it or the atoms near it can rearrange, but the best such structure that was found misses being stable by 0.09 eV where it comes nearest: it has 4 N at 2.20 to 2.53 Å, where Al had 4 N at 1.85 to 1.93 Å, and 2 N atoms have moved 0.6 to 0.7 Å away from the defect's site.", "These energies put the crystal 135 meV per atom above its competing phases of other formulas, so it is taken as level with them, which narrows the chemical potentials' range or fixes them.", "At a charge of 0 the defect can capture a hole from the valence-band top, which frees 3.19 eV. The atoms then move, by 1.8 amu^½ Å in mass-weighted distance, and give 0.83 eV to phonons, so the emission peaks at 2.36 eV. Of that relaxation, 0.23 eV is the correction for the cell's size, mostly for the ions' polarisation beyond it. The motion and its forces are only those within the cell. By the forces that set off that motion, the phonons' mean energy is 73 meV, and so the Huang–Rhys factor is 11. That makes the band 0.58 eV wide at half its height in the cold, and 0.61 eV at 300 K. The two states' parabolas cross 1.7 eV up, which is the classical barrier to capture without light. Any error in HSE06's gap passes into these energies. Stiff modes rule the phonons' mean energy, so the Huang–Rhys factor is a lower bound. In our tests of an earlier version of this method in GaN, emission peaks were 0.15 to 0.9 eV too low, or 4 to 26% of its gap.", "Spin–orbit coupling is left out, and could move a level in the 6p shell of Pb by half an eV or more, though hardly one in its 6s shell.", "With the Fermi level at the valence-band top, the formation energy is 30.12 eV at a charge of −5. By these runs that charge is never stable, and in a larger cell the defect may not keep it.", "N₂ is taken as no richer than at 1000 K and 1 bar, and all else is at 0 K. No growth is in equilibrium with so unstable a crystal. ", "The size correction reaches 1.7 eV in the first supercell, so the energy at a charge of −4 is less sure. HSE06 often makes so wide a gap too narrow, by a few tenths of an eV or, in the widest, by over 2 eV, so levels may lie further from one edge or both than is given, and one just inside the true gap may be missed. The edges' error also passes into the formation energies of charged states, and of those with a shallow or localised carrier.", "The chemical potentials rest on energies at 0 K in r²SCAN, by our DFT code, of the elements, the host and any competing phases, each relaxed within its symmetry and searched for lower magnetic states in small cells. Those phases were picked from lists of known and predicted crystals by earlier calculations and learned potentials' estimates, so one may have been missed. Unmeasured cells that seem to be only the host with a little of the guest weren't counted."], "on HSE06": ["Our DFT code then relaxed the perfect cell and seven of the defect's structures in HSE06, on the same lattice. The perfect cell's atoms moved by up to 0.01 Å, which gained 0.01 eV, and the defect's structures were given the same moves beforehand. The valence-band top and the gap of 5.04 eV are HSE06's by our DFT code for the crystal's own cell, whose atoms were relaxed likewise, but on a k-mesh and with its symmetry kept. That narrowed the gap by 0.04 eV.", "At each structure's end our DFT code searched for a lower electronic state, with the net spin free. The atoms were held in that search, so it can miss a state that is lower only once they have moved. For the states that count it found none more than 0.03 eV lower.", "With r²SCAN, VASP also relaxed the states that are stable or nearly so in a larger supercell, of 240 atoms whose images lie 14.4 Å apart, and corrected them likewise. That changed their energies by −0.04 eV at +1, −0.05 eV at 0, −0.11 eV at −1, −0.11 eV at −2 and −0.07 eV at −3. HSE06 wasn't run in that cell, and its energies at those charges are given the same changes. Any other charge takes the change of the nearest one that was repeated.", "As the Fermi level rises through the gap, the defect's charge goes from +1 to 0, then −1, then −3. (+1/0) lies 3.19 eV above the valence-band top and 1.86 eV below the conduction-band bottom. (0/−1) lies 3.43 eV above the valence-band top and 1.61 eV below the conduction-band bottom. (−1/−3) lies 4.96 eV above the valence-band top and 0.09 eV below the conduction-band bottom. It takes more than one electron at once, but there the charge −2 lies 0.06 eV higher, so near that a negative U isn't shown.", "Counting from the valence-band top, the study from r²SCAN's energies, in HSE06's gap of 5.08 eV on r²SCAN's structure, has (+1/0) at 3.19 eV; (0/−1) at 3.49 eV.", "At a charge of +1, it has 4 N at 2.08 to 2.13 Å, where Al had 4 N at 1.85 to 1.93 Å. At a charge of 0, with one unpaired electron and 74% of the atoms' spin on three N and one Pb, it has 4 N at 2.15 to 2.25 Å, where Al had 4 N at 1.85 to 1.93 Å. At a charge of −1, it has 4 N at 2.19 to 2.55 Å, where Al had 4 N at 1.85 to 1.93 Å, and one N atom has moved 0.8 Å away from the defect's site. At a charge of −3, it has 4 N at 2.20 to 2.53 Å, where Al had 4 N at 1.85 to 1.93 Å, and 2 N atoms have moved 0.6 to 0.7 Å away from the defect's site.", "The defect's own relaxation in HSE06 gained 0.01 eV at +1, 0.01 eV at 0, 0.01 eV at −1, 0.02 eV at −2, 0.03 eV at −3, 0.02 eV at −4 and 0.02 eV at −5.", "At a charge of 0 the defect can capture a hole from the valence-band top, which frees 3.19 eV. The atoms then move, by 2.1 amu^½ Å in mass-weighted distance, and give 0.91 eV to phonons, so the emission peaks at 2.28 eV. Of that relaxation, 0.23 eV is the correction for the cell's size, mostly for the ions' polarisation beyond it. The motion and its forces are only those within the cell. By the forces that set off that motion, the phonons' mean energy is 73 meV, and so the Huang–Rhys factor is 12. That makes the band 0.61 eV wide at half its height in the cold, and 0.64 eV at 300 K. The two states' parabolas cross 1.4 eV up, which is the classical barrier to capture without light. Any error in HSE06's gap passes into these energies. Stiff modes rule the phonons' mean energy, so the Huang–Rhys factor is a lower bound. This hybrid's light, as it's calculated here, wasn't checked against measurement.", "Spin–orbit coupling is left out, and could move a level in the 6p shell of Pb by half an eV or more, though hardly one in its 6s shell. That near the conduction-band bottom, and at so high a charge, (−1/−3) may not lie in the gap at all, given the error of the correction for the cell's size.", "In the study in r²SCAN, the last electron at a charge of −3 is bound hardly more deeply, if at all, than one that traps itself in the perfect crystal, which gains perhaps 0.32 eV with its self-interaction avoided. So it may belong or pass to the host, and that charge may not be stable. HSE06 often makes so wide a gap too narrow, by a few tenths of an eV or, in the widest, by over 2 eV, so levels may lie further from one edge or both than is given, and one just inside the true gap may be missed."], "on DD-RSH-CAM": ["Our DFT code then relaxed the perfect cell and seven of the defect's structures in DD-RSH-CAM, on the same lattice. The perfect cell's atoms hardly moved. The valence-band top and the gap of 5.89 eV are DD-RSH-CAM's by our DFT code for the crystal's own cell, whose atoms were relaxed likewise, but on a k-mesh and with its symmetry kept. That hardly changed the gap. DD-RSH-CAM's share of exact exchange falls from 100% at short range to 23% at long range, which is the inverse of the crystal's electronic permittivity, and is half way between at 0.3 Å.", "At each structure's end our DFT code searched for a lower electronic state, with the net spin free. The atoms were held in that search, so it can miss a state that is lower only once they have moved. For the states that count it found none more than 0.03 eV lower.", "With r²SCAN, VASP also relaxed the states that are stable or nearly so in a larger supercell, of 240 atoms whose images lie 14.4 Å apart, and corrected them likewise. That changed their energies by −0.04 eV at +1, −0.05 eV at 0, −0.11 eV at −1, −0.11 eV at −2 and −0.07 eV at −3. DD-RSH-CAM wasn't run in that cell, and its energies at those charges are given the same changes. Any other charge takes the change of the nearest one that was repeated.", "As the Fermi level rises through the gap, the defect's charge goes from +1 to 0, then −1, then −3. (+1/0) lies 3.79 eV above the valence-band top and 2.11 eV below the conduction-band bottom. (0/−1) lies 4.10 eV above the valence-band top and 1.79 eV below the conduction-band bottom. (−1/−3) lies 5.47 eV above the valence-band top and 0.43 eV below the conduction-band bottom. It takes more than one electron at once (negative U), and there the charge −2 lies 0.11 eV higher.", "Counting from the valence-band top, the study from r²SCAN's energies, in HSE06's gap of 5.1 eV, has (+1/0) at 3.19 eV; (0/−1) at 3.49 eV. That puts (+1/0) 1.90 eV and (0/−1) 1.59 eV below HSE06's conduction-band bottom.", "At a charge of +1, it has 4 N at 2.07 to 2.13 Å, where Al had 4 N at 1.85 to 1.93 Å. At a charge of 0, with one unpaired electron and 67% of the atoms' spin on two N and one Pb, it has 4 N at 2.13 to 2.24 Å, where Al had 4 N at 1.85 to 1.93 Å. At a charge of −1, it has 4 N at 2.18 to 2.56 Å, where Al had 4 N at 1.85 to 1.93 Å, and one N atom has moved 0.8 Å away from the defect's site. At a charge of −3, it has 4 N at 2.19 to 2.54 Å, where Al had 4 N at 1.85 to 1.93 Å, and 3 N atoms have moved 0.6 to 0.7 Å off their sites.", "The defect's own relaxation in DD-RSH-CAM gained 0.01 eV at +1, 0.02 eV at 0, 0.02 eV at −1, 0.03 eV at −2, 0.07 eV at −3, 0.04 eV at −4 and 0.03 eV at −5.", "At a charge of 0 the defect can capture a hole from the valence-band top, which frees 3.79 eV. The atoms then move, by 2.2 amu^½ Å in mass-weighted distance, and give 0.96 eV to phonons, so the emission peaks at 2.83 eV. Of that relaxation, 0.24 eV is the correction for the cell's size, mostly for the ions' polarisation beyond it. The motion and its forces are only those within the cell. By the forces that set off that motion, the phonons' mean energy is 74 meV, and so the Huang–Rhys factor is 13. That makes the band 0.63 eV wide at half its height in the cold, and 0.66 eV at 300 K. The two states' parabolas cross 2.1 eV up, which is the classical barrier to capture without light. Any error in DD-RSH-CAM's gap passes into these energies. Stiff modes rule the phonons' mean energy, so the Huang–Rhys factor is a lower bound. This hybrid's light, as it's calculated here, wasn't checked against measurement.", "Spin–orbit coupling is left out, and could move a level in the 6p shell of Pb by half an eV or more, though hardly one in its 6s shell.", "In the study in r²SCAN, the last electron at a charge of −3 is bound hardly more deeply, if at all, than one that traps itself in the perfect crystal, which gains perhaps 0.32 eV with its self-interaction avoided. So it may belong or pass to the host, and that charge may not be stable."]}, "run_times": ["HSE06 single point, with a search for lower states, in our DFT code, 2 runs (96 atoms): 156 to 187 s each on 8 vCPUs (AMD EPYC, Intel Xeon).", "HSE06 relaxation, with a search for lower states, in our DFT code, 8 runs (96 atoms): 151 to 2,365 s each on 8 vCPUs (AMD EPYC, Intel Xeon).", "HSE06 band edges of the host in our DFT code (16 atoms): 18 s on 16 vCPUs (AMD EPYC).", "HSE06 relaxation of the host's own cell in our DFT code (16 atoms): 50 s on 8 vCPUs (AMD EPYC).", "HSE06 band edges of the host in our DFT code (16 atoms): 128 s on 8 vCPUs (Intel Xeon).", "DD-RSH-CAM single point, with a search for lower states, in our DFT code, 2 runs (96 atoms): 243 to 574 s each on 8 vCPUs (AMD EPYC, Intel Xeon).", "DD-RSH-CAM relaxation, with a search for lower states, in our DFT code, 8 runs (96 atoms): 151 to 1,931 s each on 8 vCPUs (AMD EPYC, Intel Xeon).", "DD-RSH-CAM band edges of the host in our DFT code (16 atoms): 27 s on 16 vCPUs (AMD EPYC).", "DD-RSH-CAM relaxation of the host's own cell in our DFT code (16 atoms): 93 s on 8 vCPUs (AMD EPYC).", "DD-RSH-CAM band edges of the host in our DFT code (16 atoms): 83 s on 8 vCPUs (AMD EPYC).", "HSE06 single point of a reference in our DFT code, 2 runs (1 atoms): 12 to 34 s each on 8 vCPUs (AMD EPYC).", "r²SCAN single point, with a search for lower states, in our DFT code, 4 runs (96 atoms): 30 to 378 s each on 8 vCPUs (AMD EPYC, Intel Xeon).", "r²SCAN single point of a reference in our DFT code, 2 runs (1 atoms): 3 s each on 8 vCPUs (AMD EPYC).", "G₀W₀ of the host in our DFT code (16 atoms): 20 s on 16 vCPUs (AMD EPYC).", "G₀W₀ of a doped supercell in our DFT code, 2 runs (96 atoms): 49 to 102 s each on 16 vCPUs (Intel Xeon)."]}